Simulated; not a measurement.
{"formula": "C9H13NO5", "space_group": "P-1", "property": "relaxed structure and formation energy", "method": {"name": "r²SCAN+rVV10", "program": "dft", "known_error": "On molecular and organic crystals with hydrogen in our tests, none with a Hubbard U, it put 14 formation energies 0.1 eV per atom below their measured enthalpies, and made volumes 5% too small, on average. Its competing phases and elements may have used any of our builds. Put on one zero, their energies agreed within 0.13 meV per atom in nine of ten, but about one magnetic run in fifty ended in another state."}, "notes": ["The hull is built from a list of measured and predicted phases of these elements, in the same method. Most of those were relaxed by a learned potential and then loosely by DFT, which in a few left the potential's cell as it was.", "The formation energy leaves out zero-point energy, which matters with so much hydrogen.", "The cohesive energy is relative to free atoms, and not to free molecules.", "An organic compound can lie far above the hull and still keep, since its bonds change only over high barriers.", "The groups are judged by their atoms' distances, and leave out bonds to metals.", "A label such as C1 counts that element's sites, in the structure's order.", "The formation energy is relative to graphite, H₂ molecules, O₂ molecules and N₂ molecules.", "Our list of phases has no other structure of this formula, so none was compared.", "In a crystal of molecules, the gap in r²SCAN+rVV10 was typically 35 to 45% narrower than by G₀W₀ in our tests."], "structure": {"cell": {"a": 6.296, "b": 7.586, "c": 11.56, "alpha": 97.83, "beta": 100.74, "gamma": 113.51}, "sites": [["C", "2i", -0.0034, 0.3703, 0.2815], ["C", "2i", 0.0198, 0.3228, 0.6459], ["C", "2i", 0.0878, 0.6369, 0.1686], ["C", "2i", 0.1287, 0.4736, 0.2028], ["C", "2i", 0.2035, 0.2693, 0.6038], ["C", "2i", 0.2321, 0.8017, 0.4352], ["C", "2i", 0.2596, 0.4117, 0.1358], ["C", "2i", 0.3183, 0.1051, 0.9603], ["C", "2i", 0.3611, 0.1783, 0.2427], ["H", "2i", 0.1643, 0.1175, 0.6093], ["H", "2i", 0.1744, 0.1392, 0.9174], ["H", "2i", 0.1949, 0.2814, 0.5102], ["H", "2i", 0.2359, 0.7836, 0.5274], ["H", "2i", 0.196, 0.0438, 0.2253], ["H", "2i", 0.2474, 0.9643, 0.9864], ["H", "2i", 0.2805, 0.9564, 0.4346], ["H", "2i", 0.3032, 0.4851, 0.0632], ["H", "2i", 0.3623, 0.7603, 0.4036], ["H", "2i", 0.3822, 0.3674, 0.6621], ["H", "2i", 0.3901, 0.274, 0.3291], ["H", "2i", 0.4325, 0.1045, 0.9005], ["H", "2i", 0.486, 0.8554, 0.7556], ["O", "2i", 0.0331, 0.2929, 0.7661], ["O", "2i", 0.0551, 0.8003, 0.7118], ["O", "2i", 0.0929, 0.5291, 0.6502], ["O", "2i", 0.1435, 0.7115, 0.0857], ["O", "2i", 0.4773, 0.2636, 0.0649], ["N", "2i", 0.3501, 0.2848, 0.1482]], "relaxed_in": "r²SCAN+rVV10", "before_relaxation": {"source": "a measured one from the Crystallography Open Database", "space_group": "P-1", "cell": {"a": 6.477, "b": 7.769, "c": 11.675, "alpha": 98.04, "beta": 100.5, "gamma": 112.71}, "sites": [["C", "2i", 0.0039, 0.3786, 0.2788], ["C", "2i", 0.0116, 0.3215, 0.6492], ["C", "2i", 0.099, 0.6398, 0.1683], ["C", "2i", 0.1327, 0.4775, 0.2019], ["C", "2i", 0.1916, 0.2671, 0.6103], ["C", "2i", 0.2275, 0.7909, 0.4349], ["C", "2i", 0.2555, 0.4123, 0.1341], ["C", "2i", 0.3105, 0.1064, 0.9593], ["C", "2i", 0.3595, 0.1835, 0.2379], ["H", "2i", 0.1545, 0.1353, 0.6114], ["H", "2i", 0.1842, 0.1322, 0.9219], ["H", "2i", 0.1941, 0.2842, 0.5306], ["H", "2i", 0.2245, 0.7676, 0.5134], ["H", "2i", 0.2318, 0.059, 0.2164], ["H", "2i", 0.251, 0.9906, 0.987], ["H", "2i", 0.2743, 0.9253, 0.4389], ["H", "2i", 0.2831, 0.4702, 0.0706], ["H", "2i", 0.3355, 0.7512, 0.406], ["H", "2i", 0.341, 0.3472, 0.664], ["H", "2i", 0.358, 0.2551, 0.3116], ["H", "2i", 0.3958, 0.0915, 0.9024], ["H", "2i", 0.4977, 0.8304, 0.752], ["O", "2i", 0.015, 0.2865, 0.7658], ["O", "2i", 0.0448, 0.786, 0.7124], ["O", "2i", 0.0887, 0.5236, 0.6561], ["O", "2i", 0.1558, 0.7128, 0.0876], ["O", "2i", 0.4618, 0.264, 0.0595], ["N", "2i", 0.3388, 0.2853, 0.1433]]}}, "values": {"formation_energy_eV_per_atom": -0.358, "energy_above_hull_meV_per_atom": 268, "cohesive_energy_eV_per_atom": 4.6, "band_gap_eV": 3.52, "gap_is_direct": false, "least_direct_gap_eV": 3.55, "density_g_per_cm3": 1.48, "volume_Å3_per_atom": 8.64, "magnetic_order": "none", "covalent_groups_of_non_metals_per_formula_unit": {"C9H13NO5": 1}, "dimensions_of_bonding": 0, "is_polar": false, "nearest_neighbours_Å": {"C–H": 1.09, "C–O": 1.22, "C–N": 1.31, "O–N": 1.39, "C–C": 1.4}, "neighbours": {"C1 and C3": "2 O (1 at 1.22 and 1 at 1.36 to 1.37 Å) and 1 C at 1.45 Å", "C2": "2 O at 1.43 Å and 2 C at 1.51 and 1.52 Å", "C4": "3 C (1 at 1.40 and 2 at 1.45 Å)", "C5 and C6": "3 H at 1.09 Å and 1 C at 1.51 to 1.52 Å", "C7": "1 H at 1.09 Å, 1 N at 1.31 Å and 1 C at 1.40 Å (N–C–C 131°)", "C8": "3 H at 1.09 Å and 1 O at 1.45 Å", "C9": "3 H at 1.09 Å and 1 N at 1.45 Å", "H1, H2, H3, H4, H5, H6, H7, H8, H9, H10, H11, H12 and H13": "1 C at 1.09 Å", "O1 and O3": "2 C at 1.36 to 1.43 Å (117 to 119° apart)", "O2 and O4": "1 C at 1.22 Å", "O5": "1 N at 1.39 Å and 1 C at 1.45 Å (N–O–C 110°)", "N": "2 C at 1.31 and 1.45 Å and 1 O at 1.39 Å"}, "lowest_mixture_of_other_formulas": [{"formula": "H2O", "space_group": "R-3", "share_of_atoms": 0.429, "formation_energy_eV_per_atom": -1.067, "structure_is_from": "the Materials Project"}, {"formula": "C", "share_of_atoms": 0.321}, {"formula": "NH3·H2O", "space_group": "Pbca", "share_of_atoms": 0.25, "formation_energy_eV_per_atom": -0.675}], "energy_above_that_mixture_meV_per_atom": 268}, "measured": ["Measured at 150 K: a = 6.477 Å, b = 7.769 Å, c = 11.675 Å, α = 98.04°, β = 100.50° and γ = 112.71° (Blake et al., Acta Crystallographica E, 2003; COD 2201974). The relaxed volume is 6.7% smaller. In the measured cell, the relaxed fractional coordinates put every atom but H within 0.12 Å of its measured place, and every H within 0.27 Å. A measured place of H is often rough, above all where it was found with X-rays, which hardly see H and put it too near the atom that it is bonded to."], "notes_on_the_results": {"notes": ["DFT reaches this structure both by itself and after a learned potential has taken the relaxation's first steps. No distortion of lower symmetry was looked for, except any that an order of spins or orbitals brings, so the crystal may be unstable against one.", "Its volume ends 7% smaller than in the measured structure from which it began. The calculation leaves out thermal and zero-point expansion.", "The strongest bonds, judged by their lengths, form separate C₉H₁₃O₅N groups, and the shortest contact between those is H–O at 2.30 Å. Between atoms other than H it is C–O at 2.98 Å.", "No moments survive from a start with parallel spins.", "The band gap is indirect, from the zone-boundary point k = (0, 0.5, 0) to the zone-boundary point k = (−0.5, 0.5, 0.5). The least direct gap lies at the zone-boundary point k = (0, 0.5, 0). Here k is in the reciprocal axes of the conventional cell."]}, "run_times": {"relaxation_and_ground_state": ["The learned potential PET-MAD, first guess at the structure, which DFT may not use (56 atoms): 35 s on 4 vCPUs (AMD EPYC).", "r²SCAN+rVV10 single point, 2 runs (56 atoms, 24 k-points, spin-polarised): 14 to 18 s each on 16 vCPUs (AMD EPYC).", "r²SCAN+rVV10 relaxation, 4 runs (56 atoms): from 11 s (24 k-points, 2 steps) to 33 s (24 k-points, 14 steps) on 16 vCPUs (AMD EPYC), summing to 93 s.", "r²SCAN+rVV10 single point with band energies, 3 runs (56 atoms, 24 k-points): from 18 s (bands at 45 k-points) to 30 s (bands at 86 k-points) on 16 vCPUs (AMD EPYC), summing to 67 s.", "Together these used 54 vCPU-minutes."]}}